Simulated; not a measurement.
{"step": "CHCHCHCCCH* → CHCHCHCC* + CH*", "face": "hexagonal MoSi₂(10-11)", "about": "Part of a network of reactions for the thermal atomic layer deposition of MoSi2 on itself. The slab was cut from the crystal at rev-vdW-DF2's lattice (a = 4.612, c = 6.600 Å), and is 6.8 Å thick, with its lowest 45% of atoms held and Si outermost. In rev-vdW-DF2 it had the lowest surface energy, by only 0.7%, of 24 endings of 6 low-index faces that aren't polar, each in its smallest cell, at chemical potentials midway between those of the film's equilibria with its two neighbouring solids. In rev-vdW-DF2's tests of this slab with Cl, CO and an adatom, a finer k-mesh than the energies' moved an energy of adsorption by up to 0.02 eV (1.5%), a wider cell (where the site was the same) by 0.02 eV (1.3%), and more held layers by 0.03 eV (2.0%), where the percentages are of those energies' mean size. The solid MoSi2 of a cycle's reactions is the usual form, against which this one's static energy is +0.028 eV an atom in rev-vdW-DF2. The film is taken to be this form of the crystal, though it may grow in another, or be amorphous.", "method": "Plane-wave PAW DFT in our DFT code. rev-vdW-DF2 made the structures and vibrations, from starts that learned potentials proposed, and r²SCAN+rVV10, optB88-vdW and RPBE are single points on those structures. optB88-vdW is close kin to rev-vdW-DF2, so their agreement shows little, and RPBE has no dispersion, so it binds large fragments too weakly. A star marks what is adsorbed. Each fragment is alone in its cell on a clean face, where a film that grows is crowded and rough. Energies are electronic, with no zero-point energy unless they say so. The slab is Mo18Si42, with its lowest 27 atoms held, in a cell of 1.07 nm² by 22.5 Å, with a dipole correction. Its k-mesh is 2×2 shifted for structures and 3×3 for energies, which are extrapolated from a Gaussian smearing of 0.2 eV. Each energy had a search for lower electronic states. rev-vdW-DF2's also tested for a magnet, and the other methods have spin only where it found one. Wavenumbers are with the slab held still, so by the reduced mass the stretch of a bond to one of its atoms is too low, by up to about half where that atom is much the lighter. Reactants and products are each at their lowest found, and apart, from runs that aren't among those timed here. Atoms count as bonded within 1.22 times the sum of their covalent radii plus 0.1 Å, and hollows of different stacking aren't told apart.", "search": "The learned potential PET-MAD began 18 scans and 40 guesses with the bonds half made, and refined the lowest, which it also tried at 24 other places. Another learned potential climbed from 32 copies of the lowest tops. DFT tried 2 of the lowest paths, and a lower one may exist. Moves between sites and conformers are taken to be faster than the step. One calculator jumped between all these structures, which is the likely cause of any warning on its trajectory's energy.", "known_errors": ["Against 15 barriers of small molecules on Ru, Rh, Ir and NiAl, derived from measurements (three are those of functionals that match molecular beams, one of them RPBE), the mean absolute error was 0.41 eV (46% of the mean size) in rev-vdW-DF2, 0.50 (55%) in r²SCAN+rVV10, 0.35 (39%) in optB88-vdW and 0.16 (18%) in RPBE. On average rev-vdW-DF2 put the 7 from the gas 0.56 eV (77%) too low, the 5 splittings on the surface 0.29 eV (31%) too low and the 3 recombinations 0.28 eV (22%) too high. In rev-vdW-DF2, 29 differences between them of over 0.2 eV (0.87 on average) were 58% off, and 86% had the right sign. So rev-vdW-DF2 missed our pass mark (0.2 eV and 25%, with differences under 50% off and 85% right in sign). RPBE met it. Trends between faces are barely tested. No measured case had a halogen, a precursor or a large ligand, or was on Mo or a silicide.", "A random 162 steps were searched again on PET-MAD alone, about three times as hard and from another seed. In rev-vdW-DF2 its top was over 0.1 eV lower (about 14% of a typical barrier) in 24, and that much higher in 11. Only 10 of the lower ones were converged saddles that lead to the products, and those were at most 0.5 eV lower.", "As a test of the program alone, VASP made r²SCAN+rVV10 single points on the same structures for 1099 steps of smaller fragments without spin. Its barriers differed from our DFT code's by a mean 0.004 eV (0.6% of their mean size), and by at most 0.03."], "outcome": "The top is a saddle that was converged on DFT's forces, with a negative curvature along its mode. DFT relaxations from its two sides gave the structures before and after it. Those could stop at 0.05 eV/Å, so either may be a shelf and no true minimum.", "top_above_the_reactants_eV": {"rev-vdW-DF2": 1.6, "r²SCAN+rVV10": 1.6, "optB88-vdW": 1.57, "RPBE": 1.58, "range": "0.03 eV, 2% of their mean size (0.03 eV without RPBE)"}, "reaction_energy_eV": {"rev-vdW-DF2": -0.16, "r²SCAN+rVV10": -0.36, "optB88-vdW": -0.17, "RPBE": 0.0, "range": "0.36 eV, 209% of their mean size (0.20 eV without RPBE)", "signs": "too near zero to tell"}, "rates": {"about": "By transition-state theory, at kT/h over the highest in free energy of the top and the two sides, with no tunnelling, diffusion or count of equivalent paths. Where two fragments meet, a constant is per site, and is to be multiplied by both coverages. The adsorbate's atoms vibrate harmonically on a rigid slab, with imaginary modes and those under 50 cm⁻¹ raised to that, which understates the entropy of what is loosely bound.", "°C": [200, 300, 400], "forward": {"rev-vdW-DF2_zero_point_change_to_the_top_eV": -0.09, "rev-vdW-DF2_prefactor_over_the_top_at_300_°C_per_s": "1.7e+13", "log10_rate_constant_per_s": {"rev-vdW-DF2": [-3.0, -0.1, 2.0], "r²SCAN+rVV10": [-2.9, 0.0, 2.0], "optB88-vdW": [-2.6, 0.2, 2.2], "RPBE": [-2.7, 0.1, 2.2], "range": [0.4, 0.3, 0.2], "range_without_RPBE": [0.4, 0.3, 0.2]}}, "backward": {"rev-vdW-DF2_zero_point_change_to_the_top_eV": -0.08, "rev-vdW-DF2_prefactor_over_the_top_at_300_°C_per_s": "1.6e+13", "log10_rate_constant_per_s": {"rev-vdW-DF2": [-4.9, -1.7, 0.6], "r²SCAN+rVV10": [-7.0, -3.4, -0.9], "optB88-vdW": [-4.7, -1.5, 0.8], "RPBE": [-3.0, -0.1, 2.0], "range": [4.0, 3.3, 2.9], "range_without_RPBE": [2.3, 1.9, 1.7]}}}, "in_rev-vdW-DF2": {"apart": {"CHCHCHCCCH*": "C to 2 Si (×2); C to 1 Mo and 1 Si (×2)", "CH*": "C to 1 Mo and 3 Si", "CHCHCHCC*": "C to 1 Mo and 2 Si; C to 1 Mo and 1 Si; C to 2 Si"}, "along_the_path": {"before": {"eV_against_the_top_on_the_structures_mesh": -1.55, "parting_C1–C3_Å": 1.47, "bonded": "C to 1 Mo and 2 Si; C to 2 Mo; C to 1 Mo and 1 Si; C to 2 Si"}, "top": {"eV_against_the_top_on_the_structures_mesh": 0.0, "parting_C1–C3_Å": 2.92, "bonded": "C to 2 Si (×2); C to 2 Mo; C to 1 Mo and 1 Si"}, "after": {"eV_against_the_top_on_the_structures_mesh": -1.34, "parting_C1–C3_Å": 3.26, "bonded": "C to 1 Mo and 3 Si; C to 2 Mo and 1 Si; C to 1 Mo and 1 Si; C to 2 Si"}}, "at_the_top": {"bonds_to_the_slab_Å": {"C1–Si(s)": [1.81, 1.86], "C3–Mo(s)": [2.04, 2.16], "C4–Si(s)": [1.93], "C4–Mo(s)": [2.39], "C9–Si(s)": [1.91, 1.95]}, "own_bonds_Å": {"C3–C4": 1.37, "C4–C5": 1.46, "C5–C7": 1.36, "C7–C9": 1.49}, "bader_charge_e": -4.02, "bader_charges_e": {"C1": -1.59, "C3": -0.63, "C4": -0.71, "C5": -0.01, "C7": -0.02, "C9": -1.25}, "work_function_eV": {"clean": 5.07, "with_it": 4.34}, "d_band_centre_of_the_bonded_atoms_when_clean_eV": -0.19, "largest_move_of_a_slab_atom_Å": 0.61, "wavenumbers_cm-1": "213i 136 187 294 311 367 393 447 493 503 537 574 633 658 721 743 821 888 918 940 996 1108 1161 1310 1409 1500 2991 3007 3057 3077", "structure_Å": "C1 0.00 0.00 0.80; H2 -0.07 0.16 1.88; C3 -2.80 -0.01 -0.02; C4 -3.81 0.56 0.70; C5 -3.94 1.40 1.89; H6 -3.05 1.77 2.40; C7 -5.20 1.72 2.29; H8 -5.37 2.34 3.18; C9 -6.37 1.22 1.51; H10 -7.23 0.90 2.11; Si(s) -0.61 1.22 -0.47; Si(s) 0.45 -1.63 0.16; Mo(s) -1.87 -1.03 -1.52; Mo(s) -3.06 1.77 -1.22; Si(s) -5.61 0.03 0.23; Si(s) -6.95 2.26 -0.03"}}, "run_times": ["a search for a fragment's poses with the learned potential PET-MAD (70 atoms): 541 s on 16 vCPUs (AMD EPYC).", "a search for a step's saddles with the learned potential PET-MAD (70 atoms): 855 s on 16 vCPUs (Intel Xeon).", "rev-vdW-DF2 search for a saddle and its ends in our DFT code, with the learned potential PET-MAD choosing the steps (70 atoms): 3,478 s on 16 vCPUs (Intel Xeon).", "rev-vdW-DF2 relaxation of a slab in our DFT code (60 atoms): 35 s on 16 vCPUs (Intel Xeon).", "rev-vdW-DF2 single point on a slab in our DFT code, with a search for lower electronic states, 3 runs (60 to 70 atoms): 17 to 254 s each on 16 vCPUs (AMD EPYC, Intel Xeon).", "r²SCAN+rVV10 single point on a slab in our DFT code, with a search for lower electronic states, 2 runs (60 to 70 atoms): 61 to 74 s each on 16 vCPUs (AMD EPYC).", "optB88-vdW single point on a slab in our DFT code, with a search for lower electronic states, 2 runs (60 to 70 atoms): 49 to 101 s each on 16 vCPUs (AMD EPYC, Intel Xeon).", "RPBE single point on a slab in our DFT code, with a search for lower electronic states, 2 runs (60 to 70 atoms): 34 to 49 s each on 16 vCPUs (AMD EPYC, Intel Xeon).", "searches for saddles and their ends with a learned potential, and not DFT (70 atoms): 28 s on one shared H100.", "rev-vdW-DF2 force constants of an adsorbate by finite differences in our DFT code, 2 runs (70 atoms): 232 to 1,195 s each on 16 vCPUs (AMD EPYC, Intel Xeon)."]}